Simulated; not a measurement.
{"formula": "PrRu4P12", "space_group": "Im-3", "property": "relaxed structure and ground state", "method": {"name": "revPBE+D3", "program": "our DFT code", "in_general": "The crystal is relaxed with density functional theory in our DFT code, a plane-wave PAW code, using revPBE+D3, with spin. That is revPBE, a GGA functional, with the D3(BJ) correction for dispersion forces. DFT starts from a learned potential's guess (PET-MAD or PET-OMat) where that lies near the starting structure, and from the starting structure too where the guess goes far. A few collinear magnetic orders are tried wherever a moment survives, and the relaxation keeps the starting symmetry unless such an order lowers it. All this is at 0 K, for perfectly ordered crystals, without zero-point energy, spin–orbit coupling or a Hubbard U.", "caveats": ["Holding 4f in the core can leave false steps in formation energy against La and Lu, which keep it in the valence. We haven't measured them in revPBE+D3. A frozen 4f shell overstates the lanthanides' contraction. In our r²SCAN tests against measured cells, insulators' volumes were typically 2% too large with Pr or Nd and 1 to 2% too small with Dy to Tm, against 0.5% too large with Y, La or Lu.", "Our PAW files hold the 4f electrons of Pr in the core, as those of a trivalent ion, so its 4f moments and levels are left out unless a method treats that shell by name."]}, "notes": ["Pr is calculated as trivalent, with its 4f electrons held in the core, so their moment and levels are left out. Its PAW file is pslibrary's, regenerated by Quantum ESPRESSO 7.5's atomic code with an added f projector that was set by agreement with VASP.", "Holding 4f in the core can leave false steps in formation energy against La and Lu, which keep it in the valence. We haven't measured them in revPBE+D3. A frozen 4f shell overstates the lanthanides' contraction. In our r²SCAN tests against measured cells, insulators' volumes were typically 2% too large with Pr or Nd and 1 to 2% too small with Dy to Tm, against 0.5% too large with Y, La or Lu."], "values": {"volume_Å3_per_atom": 14.89, "density_g_per_cm3": 6.02, "formation_energy_eV_per_atom": -0.798, "band_gap_eV": 0.0, "magnetic_order_without_4f_moments": "none"}, "structure": {"cell": {"a": 7.969}, "sites": [["Pr", "2a", 0, 0, 0], ["Ru", "8c", 0.25, 0.25, 0.25], ["P", "24g", 0, 0.1441, 0.3586]], "relaxed_in": "revPBE+D3", "starting_structure": "a calculated one from the Materials Project", "before_relaxation": {"space_group": "Im-3", "cell": {"a": 8.072}, "sites": [["Pr", "2a", 0, 0, 0], ["Ru", "8c", 0.25, 0.25, 0.25], ["P", "24g", 0, 0.1434, 0.3584]]}}, "notes_on_the_results": {"notes": ["Relaxed PrRu₄P₁₂: space group Im-3, 17 atoms in the primitive cell, 14.89 Å³ per atom, 6.02 g/cm³", "Neighbours: Pr has 12 P at 3.08 Å and 8 Ru at 3.45 Å. Ru has 6 P at 2.33 Å and 2 Pr at 3.45 Å [RuP₆ octahedron, angles 82 to 98°]. P has 2 P at 2.25 and 2.30 Å, 2 Ru at 2.33 Å and 1 Pr at 3.08 Å. The shortest Ru–Ru distance is 3.98 Å.", "Formation energy: −0.798 eV per atom, from double hcp Pr (space group P6_3/mmc), hcp Ru (space group P6_3/mmc) and black P (space group Cmce; measured enthalpies usually start from red P or else from white P, which lies higher).", "Magnetism: no moments survive from a start with parallel spins. Pr's 4f moment is left out, since its 4f electrons are held in the core.", "Band gap (revPBE+D3): none, so it is a metal. The density of states at the Fermi level, averaged over about 0.1 eV, is 0.25 per eV per atom."]}, "run_times": {"this_calculation": ["The learned potential PET-OMat, first guess at the structure, which DFT may not use (17 atoms): 8 s on 4 vCPUs (AMD EPYC).", "Our DFT code, revPBE+D3 single point, 4 runs (17 atoms): from 5 s (5×5×5 k-mesh, light settings) to 14 s (7×7×7 k-mesh) on 4 vCPUs, summing to 37 s.", "Our DFT code, revPBE+D3 relaxation (17 atoms, 6×6×6 k-mesh, 5 steps): 11 s on 16 vCPUs (AMD EPYC).", "Our DFT code, revPBE+D3 single point with band energies (17 atoms, 6×6×6 k-mesh, bands at 57 k-points): 13 s on 4 vCPUs (AMD EPYC).", "s-dftd3, D3 dispersion energies at several volumes (17 atoms): 1 s on 4 vCPUs (AMD EPYC).", "Together these used 6.9 vCPU-minutes."]}}